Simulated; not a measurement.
{"material": "Bi(0001) on Ti-ended Ti₂GaC(0001) (211 MAX structure)", "family": "metal films on conducting carbides and nitrides", "design": {"metal": "Bi(0001)", "substrate": "Ti2GaC(0001):Ti"}, "interface": "Bi(0001) on Ti-ended Ti₂GaC(0001) (211 MAX structure)", "metal_structure": "α-arsenic", "model": "A clean film on a clean face, at 0 K. It is strained to a common cell with at least six of its atoms to a layer, and never to a smaller one or a multiple of that, even where the two lattices match, so it usually meets the face at many different sites. The work of adhesion is the work to part them, or twice the metal's surface energy if that is less. The contact angle follows from it by the Young–Dupré equation.", "method": "r²SCAN+rVV10 with PAW at 450 eV, in the DFT code. The learned potential PET-MAD searched for the face's reconstruction and the film's placing, and DFT relaxed the lowest that it found, with the ceramic's lower half held and the film's outer layers rigid. There is no dipole correction. Each material's crystal and surface energy, and an insulator's band edges, were calculated once beforehand, and aren't among this design's timed runs.", "check_against_measurements": {"summary": "The work of adhesion was compared with published wetting, mostly read at second hand (Samsonov 1980, Xiao 1996, Nicholas 1998, Frage 2002, and others). Nearly all is of liquid drops, whose works were divided by 0.78, the median ratio of the liquids' measured tensions to the calculated surface energies. Only six pairs on these crystals were scored, too few for a verdict. Changes between Ag, Cu, Co and Ni on TiN were 0.89 J/m² off, against 1.68 for predicting none. The one change of substrate was 2.7 J/m² off, against a single doubtful angle for Co on ZrN, so the least change is supported only for a change of metal. On TiN and TiC, Ag, Cu, Co and Sn came out 0.5 to 1.2 J/m² too high. Pairs that reacted in the laboratory or were disputed were left out, though some are allowed here, such as Co on TiC. The angle was not scored, and the height is unchecked. Those six are all on the rock salt structure. Two that were found later, Cu on Mo₂C and Ag on Ti₂SnC, were missed by 0.1 and 0.2 J/m². The second was calculated to wet fully, so its value is just twice silver's surface energy. The other structures are unchecked, as are films of Sb, Bi and compounds.", "properties": {"work of adhesion": {"bar": "missed, with an error in a change of 1.30 J/m² where at most 0.45 was allowed, on 4 independent changes where 8 were needed", "least_change_taken_as_resolved": "1.5 J/m²"}}}, "warnings": ["This face's ending names its highest atoms, or an ionic crystal's highest cation, which needn't make up its whole outer plane.", "There is no spin–orbit coupling, which weakens the bonds of metallic bismuth, and lowers the conduction edge of a compound of lead or bismuth."], "work_of_adhesion_J_per_m2": 0.62, "work_to_part_J_per_m2": 1.87, "work_to_part_before_sides_relax_J_per_m2": 1.99, "work_to_part_by_PET_MAD_J_per_m2": 1.7, "given_back_as_sides_relax_J_per_m2": {"film": 0.1, "ceramic": 0.03}, "contact_angle_degrees": 0, "metal_surface_energy_J_per_m2": 0.31, "ceramic_surface_energy_mean_of_both_faces_J_per_m2": 2.48, "first_layer_above_highest_ceramic_atom_angstrom": 2.43, "first_layer_to_nearest_ceramic_atom": {"Bi–Ti": {"least_angstrom": 2.71, "mean_angstrom": 2.8, "film_atoms": 7, "film_atoms_near_the_least": 7, "near_means_within_angstrom": 0.35}, "Bi–C": {"least_angstrom": 3.58, "mean_angstrom": 3.76, "film_atoms": 7, "film_atoms_near_the_least": 6, "near_means_within_angstrom": 0.35}, "Bi–Ga": {"least_angstrom": 7.01, "mean_angstrom": 7.04, "film_atoms": 7, "film_atoms_near_the_least": 7, "near_means_within_angstrom": 0.35}}, "in_the_top_angstrom_of_a_cell_of_the_bare_face": "1 Ti", "area_angstrom2": 121.7, "film_principal_strains": [0.0487, -0.063], "angle_as_laid_between_film_shortest_in_plane_bond_and_face_shortest_repeat_degrees": 9.8, "k_mesh": [3, 2, 1], "crystals": ["Ti₂GaC is indexed in P63/mmc, with a = 3.061 Å, c = 13.313 Å, as DFT relaxed it. It started from the Materials Project's entry mp-12537, which PET-MAD relaxed first.", "Bi is indexed in R-3m, with a = 4.521 Å, c = 12.034 Å, as DFT relaxed it. It started from the Crystallography Open Database's entry 9009658, which PET-MAD relaxed first."], "structure_relaxed_by_PET_MAD": {"cell_angstrom": [[6.122, 5.302, 0.0], [-7.653, 13.255, 0.0], [0.0, 0.0, 34.256]], "elements": ["Ti", "Ti", "Ti", "Ti", "Ti", "Ti", "Ti", "Ti", "Ti", "Ti", "Ti", "Ti", "Ti", "Ti", "Ti", "C", "C", "C", "C", "C", "C", "C", "C", "C", "C", "C", "C", "C", "C", "C", "Ti", "Ti", "Ti", "Ti", "Ti", "Ti", "Ti", "Ti", "Ti", "Ti", "Ti", "Ti", "Ti", "Ti", "Ti", "Ga", "Ga", "Ga", "Ga", "Ga", "Ga", "Ga", "Ga", "Ga", "Ga", "Ga", "Ga", "Ga", "Ga", "Ga", "Ti", "Ti", "Ti", "Ti", "Ti", "Ti", "Ti", "Ti", "Ti", "Ti", "Ti", "Ti", "Ti", "Ti", "Ti", "C", "C", "C", "C", "C", "C", "C", "C", "C", "C", "C", "C", "C", "C", "C", "Ti", "Ti", "Ti", "Ti", "Ti", "Ti", "Ti", "Ti", "Ti", "Ti", "Ti", "Ti", "Ti", "Ti", "Ti", "Ga", "Ga", "Ga", "Ga", "Ga", "Ga", "Ga", "Ga", "Ga", "Ga", "Ga", "Ga", "Ga", "Ga", "Ga", "Bi", "Bi", "Bi", "Bi", "Bi", "Bi", "Bi", "Bi", "Bi", "Bi", "Bi", "Bi", "Bi", "Bi", "Bi", "Bi", "Bi", "Bi", "Bi", "Bi", "Bi", "Bi", "Bi", "Bi", "Bi", "Bi", "Bi", "Bi", "Bi", "Bi", "Bi", "Bi", "Bi", "Bi", "Bi", "Bi", "Bi", "Bi", "Bi", "Bi", "Bi", "Bi"], "positions_angstrom": [[-4.601, 9.711, 16.51], [-3.065, 12.37, 16.602], [-1.534, 15.03, 16.596], [-3.066, 7.084, 16.521], [-1.525, 9.707, 16.601], [0.01, 12.367, 16.516], [-1.534, 4.419, 16.606], [-0.002, 7.059, 16.622], [1.511, 9.727, 16.593], [0.012, 1.771, 16.57], [1.526, 4.406, 16.475], [3.06, 7.048, 16.566], [-6.128, 12.361, 16.629], [-4.608, 15.043, 16.528], [4.585, 4.406, 16.564], [-0.007, 15.914, 15.448], [-4.596, 13.252, 15.482], [-3.058, 15.895, 15.446], [1.53, 13.254, 15.408], [-3.053, 10.604, 15.472], [-1.54, 13.26, 15.478], [3.055, 10.595, 15.481], [-1.523, 7.944, 15.445], [-0.013, 10.6, 15.438], [4.587, 7.951, 15.483], [-0.015, 5.306, 15.45], [1.528, 7.954, 15.475], [6.117, 5.296, 15.455], [1.516, 2.646, 15.402], [3.072, 5.295, 15.426], [-0.018, 14.144, 14.288], [-4.59, 11.496, 14.312], [-3.063, 14.126, 14.307], [1.531, 11.471, 14.287], [-3.05, 8.845, 14.286], [-1.543, 11.49, 14.304], [3.058, 8.834, 14.319], [-1.535, 6.176, 14.306], [0.002, 8.829, 14.317], [4.596, 6.193, 14.299], [-0.027, 3.535, 14.287], [1.524, 6.196, 14.297], [-1.53, 16.788, 14.311], [-6.126, 14.118, 14.302], [3.068, 3.528, 14.268], [-4.594, 9.735, 12.118], [-3.067, 12.374, 12.124], [-1.548, 15.029, 12.12], [-3.055, 7.067, 12.116], [-1.518, 9.729, 12.12], [-0.008, 12.368, 12.116], [-1.554, 4.423, 12.121], [-0.01, 7.074, 12.123], [1.533, 9.705, 12.122], [0.001, 1.764, 12.118], [1.518, 4.428, 12.113], [3.061, 7.083, 12.123], [-6.122, 12.365, 12.122], [-4.59, 15.0, 12.115], [4.608, 4.429, 12.115], [-0.0, 14.139, 9.931], [-4.592, 11.488, 9.931], [-3.061, 14.139, 9.931], [1.531, 11.488, 9.931], [-3.061, 8.837, 9.931], [-1.531, 11.488, 9.931], [3.061, 8.837, 9.931], [-1.531, 6.186, 9.931], [-0.0, 8.837, 9.931], [4.592, 6.186, 9.931], [-0.0, 3.535, 9.931], [1.531, 6.186, 9.931], [-1.531, 16.79, 9.931], [-6.122, 14.139, 9.931], [3.061, 3.535, 9.931], [-6.122, 10.604, 8.8], [-4.592, 13.255, 8.8], [-3.061, 15.906, 8.8], [-4.592, 7.953, 8.8], [-3.061, 10.604, 8.8], [-1.53, 13.255, 8.8], [-3.061, 5.302, 8.8], [-1.53, 7.953, 8.8], [0.0, 10.604, 8.8], [-1.53, 2.651, 8.8], [0.0, 5.302, 8.8], [1.531, 7.953, 8.8], [0.0, 0.0, 8.8], [1.531, 2.651, 8.8], [3.061, 5.302, 8.8], [-4.591, 9.721, 7.637], [-3.061, 12.372, 7.637], [-1.53, 15.023, 7.637], [-3.061, 7.07, 7.637], [-1.53, 9.721, 7.637], [0.0, 12.372, 7.637], [-1.53, 4.419, 7.637], [0.0, 7.07, 7.637], [1.531, 9.721, 7.637], [0.0, 1.768, 7.637], [1.531, 4.419, 7.637], [3.062, 7.07, 7.637], [-6.122, 12.372, 7.637], [-4.591, 15.023, 7.637], [4.592, 4.419, 7.637], [-0.001, 14.139, 5.5], [-4.593, 11.488, 5.5], [-3.062, 14.139, 5.5], [1.53, 11.488, 5.5], [-3.062, 8.837, 5.5], [-1.532, 11.488, 5.5], [3.06, 8.837, 5.5], [-1.532, 6.186, 5.5], [-0.001, 8.837, 5.5], [4.591, 6.186, 5.5], [-0.001, 3.535, 5.5], [1.53, 6.186, 5.5], [-1.532, 16.79, 5.5], [-6.123, 14.139, 5.5], [3.06, 3.535, 5.5], [4.162, 12.652, 19.075], [2.598, 8.38, 19.069], [7.051, 9.546, 19.124], [0.965, 15.722, 19.103], [5.578, 16.658, 19.07], [-1.996, 18.724, 19.062], [2.643, 19.765, 19.049], [3.61, 15.134, 20.843], [2.076, 10.866, 20.746], [6.585, 12.084, 20.821], [0.511, 18.152, 20.82], [-1.024, 13.953, 20.787], [5.149, 7.924, 20.871], [2.09, 22.339, 20.757], [6.171, 14.701, 23.132], [4.641, 10.535, 23.132], [3.11, 6.369, 23.132], [3.11, 17.731, 23.132], [1.58, 13.565, 23.132], [0.049, 20.761, 23.132], [-1.482, 16.595, 23.132], [4.13, 12.934, 24.745], [2.6, 8.768, 24.745], [7.192, 9.904, 24.745], [1.069, 15.964, 24.745], [5.661, 17.1, 24.745], [-1.992, 18.993, 24.745], [2.6, 20.13, 24.745], [3.62, 15.332, 27.143], [2.09, 11.166, 27.143], [6.681, 12.303, 27.143], [0.559, 18.362, 27.143], [-0.972, 14.196, 27.143], [5.151, 8.137, 27.143], [2.09, 22.528, 27.143], [6.171, 14.701, 28.756], [4.641, 10.535, 28.756], [3.11, 6.369, 28.756], [3.11, 17.731, 28.756], [1.58, 13.565, 28.756], [0.049, 20.761, 28.756], [-1.482, 16.595, 28.756]]}, "structure_relaxed_by_DFT": {"cell_angstrom": [[6.122, 5.302, 0.0], [-7.653, 13.255, 0.0], [0.0, 0.0, 34.256]], "elements": ["Ti", "Ti", "Ti", "Ti", "Ti", "Ti", "Ti", "Ti", "Ti", "Ti", "Ti", "Ti", "Ti", "Ti", "Ti", "C", "C", "C", "C", "C", "C", "C", "C", "C", "C", "C", "C", "C", "C", "C", "Ti", "Ti", "Ti", "Ti", "Ti", "Ti", "Ti", "Ti", "Ti", "Ti", "Ti", "Ti", "Ti", "Ti", "Ti", "Ga", "Ga", "Ga", "Ga", "Ga", "Ga", "Ga", "Ga", "Ga", "Ga", "Ga", "Ga", "Ga", "Ga", "Ga", "Ti", "Ti", "Ti", "Ti", "Ti", "Ti", "Ti", "Ti", "Ti", "Ti", "Ti", "Ti", "Ti", "Ti", "Ti", "C", "C", "C", "C", "C", "C", "C", "C", "C", "C", "C", "C", "C", "C", "C", "Ti", "Ti", "Ti", "Ti", "Ti", "Ti", "Ti", "Ti", "Ti", "Ti", "Ti", "Ti", "Ti", "Ti", "Ti", "Ga", "Ga", "Ga", "Ga", "Ga", "Ga", "Ga", "Ga", "Ga", "Ga", "Ga", "Ga", "Ga", "Ga", "Ga", "Bi", "Bi", "Bi", "Bi", "Bi", "Bi", "Bi", "Bi", "Bi", "Bi", "Bi", "Bi", "Bi", "Bi", "Bi", "Bi", "Bi", "Bi", "Bi", "Bi", "Bi", "Bi", "Bi", "Bi", "Bi", "Bi", "Bi", "Bi", "Bi", "Bi", "Bi", "Bi", "Bi", "Bi", "Bi", "Bi", "Bi", "Bi", "Bi", "Bi", "Bi", "Bi"], "positions_angstrom": [[-4.596, 9.711, 16.501], [-3.07, 12.366, 16.616], [-1.533, 15.044, 16.621], [-3.082, 7.074, 16.539], [-1.528, 9.706, 16.624], [0.006, 12.387, 16.521], [-1.535, 4.426, 16.618], [0.004, 7.07, 16.635], [1.504, 9.719, 16.606], [0.009, 1.778, 16.592], [1.526, 4.417, 16.476], [3.053, 7.051, 16.559], [-6.131, 12.361, 16.638], [-4.619, 15.03, 16.537], [4.583, 4.408, 16.58], [-0.014, 15.916, 15.456], [-4.601, 13.243, 15.492], [-3.063, 15.897, 15.466], [1.528, 13.253, 15.418], [-3.05, 10.606, 15.481], [-1.548, 13.268, 15.495], [3.05, 10.59, 15.496], [-1.53, 7.946, 15.468], [-0.016, 10.601, 15.462], [4.586, 7.958, 15.498], [-0.022, 5.314, 15.462], [1.523, 7.954, 15.476], [6.116, 5.301, 15.474], [1.513, 2.645, 15.422], [3.072, 5.296, 15.438], [-0.024, 14.145, 14.291], [-4.593, 11.497, 14.315], [-3.065, 14.129, 14.323], [1.526, 11.468, 14.295], [-3.048, 8.843, 14.293], [-1.544, 11.492, 14.32], [3.057, 8.838, 14.326], [-1.54, 6.18, 14.319], [-0.006, 8.832, 14.328], [4.598, 6.194, 14.31], [-0.028, 3.536, 14.297], [1.518, 6.197, 14.298], [-1.536, 16.792, 14.32], [-6.13, 14.119, 14.311], [3.067, 3.526, 14.277], [-4.593, 9.724, 12.124], [-3.061, 12.371, 12.129], [-1.55, 15.023, 12.127], [-3.062, 7.067, 12.124], [-1.524, 9.732, 12.128], [-0.007, 12.368, 12.125], [-1.548, 4.418, 12.127], [-0.013, 7.07, 12.13], [1.531, 9.704, 12.128], [0.0, 1.768, 12.126], [1.521, 4.418, 12.12], [3.066, 7.076, 12.128], [-6.123, 12.362, 12.129], [-4.591, 15.004, 12.124], [4.596, 4.429, 12.124], [0.0, 14.139, 9.931], [-4.592, 11.488, 9.931], [-3.061, 14.139, 9.931], [1.531, 11.488, 9.931], [-3.061, 8.837, 9.931], [-1.531, 11.488, 9.931], [3.061, 8.837, 9.931], [-1.531, 6.186, 9.931], [0.0, 8.837, 9.931], [4.592, 6.186, 9.931], [0.0, 3.535, 9.931], [1.531, 6.186, 9.931], [-1.531, 16.79, 9.931], [-6.122, 14.139, 9.931], [3.061, 3.535, 9.931], [-6.122, 10.604, 8.8], [-4.592, 13.255, 8.8], [-3.061, 15.906, 8.8], [-4.592, 7.953, 8.8], [-3.061, 10.604, 8.8], [-1.53, 13.255, 8.8], [-3.061, 5.302, 8.8], [-1.53, 7.953, 8.8], [0.0, 10.604, 8.8], [-1.53, 2.651, 8.8], [0.0, 5.302, 8.8], [1.531, 7.953, 8.8], [0.0, 0.0, 8.8], [1.531, 2.651, 8.8], [3.061, 5.302, 8.8], [-4.591, 9.721, 7.637], [-3.061, 12.372, 7.637], [-1.53, 15.023, 7.637], [-3.061, 7.07, 7.637], [-1.53, 9.721, 7.637], [0.0, 12.372, 7.637], [-1.53, 4.419, 7.637], [0.0, 7.07, 7.637], [1.531, 9.721, 7.637], [0.0, 1.768, 7.637], [1.531, 4.419, 7.637], [3.062, 7.07, 7.637], [-6.122, 12.372, 7.637], [-4.591, 15.023, 7.637], [4.592, 4.419, 7.637], [-0.001, 14.139, 5.5], [-4.593, 11.488, 5.5], [-3.062, 14.139, 5.5], [1.53, 11.488, 5.5], [-3.062, 8.837, 5.5], [-1.532, 11.488, 5.5], [3.06, 8.837, 5.5], [-1.532, 6.186, 5.5], [-0.001, 8.837, 5.5], [4.591, 6.186, 5.5], [-0.001, 3.535, 5.5], [1.53, 6.186, 5.5], [-1.532, 16.79, 5.5], [-6.123, 14.139, 5.5], [3.06, 3.535, 5.5], [4.242, 12.696, 19.064], [2.561, 8.333, 19.039], [7.116, 9.588, 19.126], [1.01, 15.718, 19.08], [5.606, 16.669, 19.071], [-1.873, 18.639, 19.042], [2.606, 19.747, 19.055], [3.642, 15.154, 20.864], [2.131, 10.846, 20.692], [6.6, 12.07, 20.921], [0.556, 18.078, 20.925], [-1.065, 13.976, 20.762], [5.16, 7.888, 20.742], [2.135, 22.352, 20.795], [6.174, 14.708, 23.072], [4.644, 10.542, 23.072], [3.113, 6.376, 23.072], [3.113, 17.738, 23.072], [1.583, 13.572, 23.072], [0.052, 20.768, 23.072], [-1.478, 16.602, 23.072], [4.134, 12.941, 24.685], [2.603, 8.775, 24.685], [7.195, 9.911, 24.685], [1.073, 15.97, 24.685], [5.664, 17.106, 24.685], [-1.989, 19.0, 24.685], [2.603, 20.136, 24.685], [3.624, 15.339, 27.083], [2.093, 11.173, 27.083], [6.685, 12.309, 27.083], [0.562, 18.369, 27.083], [-0.968, 14.203, 27.083], [5.154, 8.143, 27.083], [2.093, 22.535, 27.083], [6.174, 14.708, 28.696], [4.644, 10.542, 28.696], [3.113, 6.376, 28.696], [3.113, 17.738, 28.696], [1.583, 13.572, 28.696], [0.052, 20.768, 28.696], [-1.478, 16.602, 28.696]]}, "work_of_adhesion_is_capped": "The calculated work to part is larger than the metal's own work of cohesion, so the work of adhesion is the latter. The work to part is the interface's, and a margin of under about 0.1 J/m² doesn't settle which would break first.", "run_times": ["search of a film's placings with PET-MAD (162 atoms): 128 s on 16 vCPUs (AMD EPYC).", "r²SCAN+rVV10 relaxation of a slab, 5 runs (42 to 162 atoms): 37 to 470 s each on 16 vCPUs (AMD EPYC, Intel Xeon)."]}